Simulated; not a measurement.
{"formula": "BaRh2As2", "space_group": "I4/mmm", "property": "surface energy and work function", "of": {"face": "(1 0 1)", "termination": "half a plane of Ba, with Rh at 0.97 Å beneath it as cut"}, "method": {"name": "r²SCAN on a slab", "program": "dft", "known_error": "In our r²SCAN tests, work functions were 0.2 eV too low on average and up to 0.7 (37 faces of 16 crystals), and five elements' mean surface energies within 21% of measurement; compounds' are untested."}, "notes": ["Those differ slightly, which adds to the error of any difference between the runs, and can by itself fail a check.", "The surface stress is rough: in our test on one face of a metal, it went from 0.8 to 1.9 N/m with the mesh and the thickness.", "The cut leaves half of one plane on each side, and a face that ends in a whole plane can have very different values.", "The cut breaks 14.5 Ba–As (3.43 Å), 7.2 Rh–As (2.45 Å) and 7.2 Rh–Rh (2.87 Å) bonds per nm², for the two new faces together.", "The slab is bare and stoichiometric. A learned potential (PET-OMat) chose its cut and starting positions, from which r²SCAN relaxed it. A reconstruction may have been missed, and no other thickness was tried."], "caution": "Some of these results are doubtful; see the notes after them.", "structure": {"cell": {"a": 4.052, "c": 13.034}, "sites": [["Ba", "2a", 0, 0, 0], ["Rh", "4d", 0, 0.5, 0.25], ["As", "4e", 0, 0, 0.355]], "relaxed_in": "r²SCAN", "starting_structure": "a calculated one from the Materials Project", "slab": {"atoms": 40, "thickness_A": 15.5, "surface_cell": {"a": 7.12, "b": 8.1, "gamma": 73.5}}}, "values": {"surface_energy_J_per_m2": 0.87, "work_function_eV": 2.31, "tensile_surface_stress_averaged_over_directions_N_per_m": -0.5, "outer_atoms_move_out_from_slab_middle_A": {"Ba": 0.14}}, "ground_state": {"method": "r²SCAN", "program": "dft", "energy_above_hull_meV_per_atom": 0, "magnetic_order": "none"}, "notes_on_the_results": {"notes": ["Relaxing moves Ba atoms by up to 1.2 Å, so the values are of a face that has rearranged, and may no longer end as it was cut.", "Another cut of this face gives 0.84 J/m²."]}, "run_times": {"this_property": ["The learned potential PET-OMat, first guess at the structure, which DFT may not use (5 atoms): 9 s on 4 vCPUs (AMD EPYC).", "The learned potential PET-OMat, screening and relaxations of candidate slabs, 3 runs (at most 112 atoms): from 37 s (1 face) to 1.7 min (12 faces) on 16 vCPUs (Intel Xeon), summing to 3.0 min.", "r²SCAN relaxation in a fixed cell, 4 runs (cell with vacuum): from 22 s (20 atoms, 49 k-points, 6 steps) to 89 s (40 atoms, 30 k-points, 7 steps) on 16 vCPUs (AMD EPYC), summing to 3.3 min.", "r²SCAN single point (20 atoms, 100 k-points, cell with vacuum): 28 s on 16 vCPUs (AMD EPYC).", "r²SCAN single point, 5 runs: from 18 s (10 atoms, 10×10×10 k-mesh) to 94 s (25 atoms, 84 k-points, cell with vacuum) on 16 vCPUs (AMD EPYC), summing to 4.8 min.", "r²SCAN single point, 2 runs (5 atoms): 90 s (1,848 k-points) and 92 s (1,904 k-points) on 4 vCPUs (AMD EPYC).", "Together these used 3.3 vCPU-hours.", "These runs were for 4 cuts of its faces together."]}}